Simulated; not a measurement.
{"formula": "YVRu2", "space_group": "P4/mmm", "property": "electric field gradients and quadrupole couplings", "method": {"name": "r²SCAN", "program": "dft", "known_error": "In our tests on 74 crystals, none a known magnet or with a U, 83 quadrupole couplings lay typically 10% from the measured ones, but small ones can be far off, and in four salts with nearly degenerate d orbitals Fe's Mössbauer splittings were mostly 1.6 to 3 times too large."}, "notes": ["The gradients are for atoms at rest. Vzz is the tensor's principal value of largest size. A coupling is the size of eQVzz/h, for the isotope's tabulated quadrupole moment Q (Stone, IAEA, INDC(NDS)-0833, 2021).", "The gradients are those of the magnetic state, whose order, uneven filling of the orbitals or slight distortion can give a site a gradient or an asymmetry that the structure's symmetry forbids. Where it makes a site's atoms differ, the largest is given. An NQR line leaves out the hyperfine field of that order, which would split it."], "caution": "Some of these results are doubtful; see the notes after them.", "values": {"sites": {"Y": {"Vzz_1e21_V_per_m2": -5.39, "asymmetry": 0.0}, "V": {"Vzz_1e21_V_per_m2": -0.43, "asymmetry": 0.0, "Vzz_axis": "along c", "isotope": "51V", "quadrupole_coupling_size_MHz": 0.547, "highest_NQR_line_MHz": 0.117}, "Ru": {"Vzz_1e21_V_per_m2": 2.59, "asymmetry": 0.0, "isotope": "101Ru", "quadrupole_coupling_size_MHz": 28.8, "highest_NQR_line_MHz": 8.65}}}, "structure": {"cell": {"a": 3.105, "c": 6.78}, "sites": [["Y", "1a", 0, 0, 0], ["V", "1b", 0, 0, 0.5], ["Ru", "2h", 0.5, 0.5, 0.2949]], "relaxed_in": "r²SCAN", "starting_structure": "a calculated one from the Alexandria database"}, "ground_state": {"method": "r²SCAN", "program": "dft", "energy_above_hull_meV_per_atom": 84, "magnetic_order": "ferromagnetic", "kind_of_order_is_decided_in_this_method": false}, "notes_on_the_results": {"notes": ["By Löwdin's projections, V's d orbitals hold 3.73 electrons, and dxy + dx²−y² − (dxz + dyz)/2 − dz² is +0.02, with z along the axis of Vzz. These counts move charge from anions to cations, so they compare only between sites with like neighbours, and to about 0.03 electron. A positive imbalance makes Vzz more positive, but uneven p orbitals, which aren't counted, often outweigh it.", "At Y and Ru, a coarser mesh of k-points may change the gradient by up to a quarter, or by 0.04 × 10²¹ V/m² where it is small.", "The remaining notes are on the crystal's structure and ground state.", "The magnetic order is undecided, since the lowest states are too close to rank with confidence. DFT often gives a metal weak moments that the real one lacks, so this one's may not be real."]}, "run_times": {"this_property": ["r²SCAN single point with electric field gradients, 2 runs (4 atoms, spin-polarised): 35 s (5,776 k-points) and 83 s (15,552 k-points) on 16 vCPUs (AMD EPYC).", "r²SCAN single point (4 atoms, 3,150 k-points, spin-polarised): 74 s on 4 vCPUs (AMD EPYC).", "Together these used 36 vCPU-minutes."]}}